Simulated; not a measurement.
{"formula": "NiZnGa4", "space_group": "I4/mcm", "property": "electric field gradients and quadrupole couplings", "method": {"name": "r²SCAN", "program": "our DFT code", "known_error": "In our tests on 74 crystals, 83 quadrupole couplings of various elements lay typically 10% from the measured ones, and within 25% four times in five, though small ones can be far off."}, "notes": ["The gradients are for atoms at rest. Vzz is the tensor's principal value of largest size. A coupling is the size of eQVzz/h, for the isotope's tabulated quadrupole moment Q (Stone, IAEA, INDC(NDS)-0833, 2021).", "The gradient at Ni is less sure than the known error says. In our repeats of gradients over 0.3 × 10²¹ V/m² that passed our other checks, our DFT code's and VASP's sizes differed by over a quarter at 17 of 48 sites of Ni and 12 of 44 of Ir, against 4% of all others."], "caution": "Some of these results are doubtful; see the notes after them.", "values": {"sites": {"Ni": {"Vzz_1e21_V_per_m2": -0.82, "asymmetry": 0.0, "isotope": "61Ni", "quadrupole_coupling_size_MHz": 3.2, "highest_NQR_line_MHz": 1.6}, "Zn": {"Vzz_1e21_V_per_m2": -6.49, "asymmetry": 0.0, "isotope": "67Zn", "quadrupole_coupling_size_MHz": 19.1, "highest_NQR_line_MHz": 5.74}, "Ga": {"Vzz_1e21_V_per_m2": 3.26, "asymmetry": 0.63, "Vzz_axis": "at 90° to its shortest bond (to Ni)", "isotope": "69Ga", "quadrupole_coupling_size_MHz": 13.5, "highest_NQR_line_MHz": 7.18}}}, "structure": {"cell": {"a": 6.127, "c": 9.75}, "sites": [["Ni", "4a", 0, 0, 0.25], ["Zn", "4c", 0, 0, 0], ["Ga", "16l", 0.1534, 0.6534, 0.1412]], "relaxed_in": "r²SCAN", "starting_structure": "a calculated one from the Alexandria database"}, "ground_state": {"method": "r²SCAN", "program": "our DFT code", "energy_above_hull_meV_per_atom": 34, "magnetic_order": "none"}, "notes_on_the_results": {"notes": ["At Ga, a coarser mesh of k-points changes the gradient by 6%.", "By Löwdin's projections, Ga's p orbital along the axis of Vzz holds 0.67 electrons, and the two across it 0.77 each on average. These counts move charge from anions to cations, so they compare only between sites with like neighbours, and to about 0.03 electron. In our tests an imbalance of under 0.2 electron followed the gradient poorly.", "At Ni and Zn, a coarser mesh of k-points may change the gradient by up to a quarter, or by 0.04 × 10²¹ V/m² where it is small."]}, "run_times": {"this_property": ["Our DFT code, r²SCAN single point with electric field gradients (12 atoms, 1,024 k-points): 12 s on 16 vCPUs (AMD EPYC).", "Our DFT code, r²SCAN single point with electric field gradients (12 atoms, 8×8×8 k-mesh): 26 s on 4 vCPUs (AMD EPYC).", "Our DFT code, r²SCAN single point (12 atoms, 8×8×8 k-mesh): 29 s on 4 vCPUs (AMD EPYC).", "Together these used 6.9 vCPU-minutes."]}}